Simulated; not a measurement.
{"series": "S on As in AlAs", "what_changes": "the dopant's concentration, and with it the shape of its ordered array", "about": "These values are gathered from the members' own records, and the series may have further members that aren't given here. A pair of members is compared in the methods that have both. The methods disagree on it if two put it in opposite orders, each by more than any stated margin, and it's otherwise too close to tell if one is within that margin. Signs are counted likewise. A percentage is null where the mean size is within the margin. Agreement between methods doesn't show that they're right.", "quantities": [{"quantity": "free electrons for each dopant, with holes negative", "methods_and_checks": ["Plane-wave PAW calculations in VASP 6.6.1 (our patched build) of ordered supercells with the undoped lattice, on r²SCAN's structures (with rVV10 in a layered host), with no spin–orbit coupling. Our own script unfolds their bands onto the host's."], "members": [{"member": "1.56% of the As sites (3.4×10²⁰ cm⁻³)", "HSE06": 1.0, "r²SCAN": 1.0, "TASK": 1.0, "LAK": 1.0}, {"member": "3.12% of the As sites (6.8×10²⁰ cm⁻³)", "HSE06": 1.0, "r²SCAN": 1.0, "TASK": 1.0, "LAK": 1.0}, {"member": "6.25% of the As sites (1.4×10²¹ cm⁻³)", "HSE06": 1.0, "r²SCAN": 1.0, "TASK": 1.0, "LAK": 1.0}], "agreement": {"margin": 0.15, "all methods": {"on_each_member's_sign": {"agree": 3, "disagree": 0}, "on_each_pair's_order": {"agree": 0, "disagree": 0, "too_close_to_tell": 3}}, "r²SCAN against HSE06": {"on_each_member's_sign": {"agree": 3, "disagree": 0}, "on_each_pair's_order": {"agree": 0, "disagree": 0, "too_close_to_tell": 3}, "mean_difference": 0.0, "mean_absolute_difference_as_percent_of_the_mean_size": 0.0, "mean_absolute_difference_in_changes_between_members_as_percent_of_their_mean_size": null}, "TASK against HSE06": {"on_each_member's_sign": {"agree": 3, "disagree": 0}, "on_each_pair's_order": {"agree": 0, "disagree": 0, "too_close_to_tell": 3}, "mean_difference": 0.0, "mean_absolute_difference_as_percent_of_the_mean_size": 0.0, "mean_absolute_difference_in_changes_between_members_as_percent_of_their_mean_size": null}, "LAK against HSE06": {"on_each_member's_sign": {"agree": 3, "disagree": 0}, "on_each_pair's_order": {"agree": 0, "disagree": 0, "too_close_to_tell": 3}, "mean_difference": 0.0, "mean_absolute_difference_as_percent_of_the_mean_size": 0.0, "mean_absolute_difference_in_changes_between_members_as_percent_of_their_mean_size": null}}}, {"quantity": "the change in the gap between the host's band edges, at the undoped lattice, in eV", "methods_and_checks": ["Plane-wave PAW calculations in VASP 6.6.1 (our patched build) of ordered supercells with the undoped lattice, on r²SCAN's structures (with rVV10 in a layered host), with no spin–orbit coupling. Our own script unfolds their bands onto the host's. None of these functionals has the carriers' dynamical screening, which narrows a real doped crystal's gap, and only the hybrid has part of their exchange. The gap's narrowing by carriers missed our check: for Si in β-Ga₂O₃ and Zn in GaAs, HSE06 gave only about 12% of that inferred from measurements, and the meta-GGAs about 5%. For 11 isovalent dopants in tetrahedral hosts and In₂O₃, HSE06's change of gap, with the lattice free, always had the measured sign, and a median error of 0.02 eV, or 18% (15 to 34% in the meta-GGAs). It missed our check on the differences between one host's dopants. The array's shape matters. For 147 dopants in two shapes of cell, scaled to one concentration, r²SCAN's change of gap differed by a median of 0.012 eV (28% of it), and for one in ten by over 0.04 eV, or more than its own size. The edges are the host's own, at Γ and at X, and each is the mean of any states that the dopant splits, at one k-point of the cell. Its own states, a split-off one or another valley may lie further into the gap."], "members": [{"member": "1.56% of the As sites (3.4×10²⁰ cm⁻³)", "HSE06": -0.024, "r²SCAN": -0.01, "TASK": -0.031, "LAK": -0.008}, {"member": "3.12% of the As sites (6.8×10²⁰ cm⁻³)", "HSE06": -0.008, "r²SCAN": 0.009, "TASK": -0.027, "LAK": 0.014}, {"member": "6.25% of the As sites (1.4×10²¹ cm⁻³)", "HSE06": 0.0, "r²SCAN": 0.036, "TASK": -0.03, "LAK": 0.046}], "agreement": {"margin": 0.01, "all methods": {"on_each_member's_sign": {"agree": 0, "disagree": 2, "too_close_to_tell": 1}, "on_each_pair's_order": {"agree": 0, "disagree": 0, "too_close_to_tell": 3}}, "r²SCAN against HSE06": {"on_each_member's_sign": {"agree": 0, "disagree": 0, "too_close_to_tell": 3}, "on_each_pair's_order": {"agree": 2, "disagree": 0, "too_close_to_tell": 1}, "mean_difference": 0.0223, "mean_absolute_difference_as_percent_of_the_mean_size": 209.4, "mean_absolute_difference_in_changes_between_members_as_percent_of_their_mean_size": 91.7}, "TASK against HSE06": {"on_each_member's_sign": {"agree": 1, "disagree": 0, "too_close_to_tell": 2}, "on_each_pair's_order": {"agree": 0, "disagree": 0, "too_close_to_tell": 3}, "mean_difference": -0.0187, "mean_absolute_difference_as_percent_of_the_mean_size": 175.0, "mean_absolute_difference_in_changes_between_members_as_percent_of_their_mean_size": 95.8}, "LAK against HSE06": {"on_each_member's_sign": {"agree": 0, "disagree": 0, "too_close_to_tell": 3}, "on_each_pair's_order": {"agree": 2, "disagree": 0, "too_close_to_tell": 1}, "mean_difference": 0.028, "mean_absolute_difference_as_percent_of_the_mean_size": 262.5, "mean_absolute_difference_in_changes_between_members_as_percent_of_their_mean_size": 125.0}}}, {"quantity": "the change in the gap once the lattice is free, in eV", "methods_and_checks": ["Plane-wave PAW calculations in VASP 6.6.1 (our patched build) of ordered supercells with the undoped lattice, on r²SCAN's structures (with rVV10 in a layered host), with no spin–orbit coupling. Our own script unfolds their bands onto the host's. None of these functionals has the carriers' dynamical screening, which narrows a real doped crystal's gap, and only the hybrid has part of their exchange. The gap's narrowing by carriers missed our check: for Si in β-Ga₂O₃ and Zn in GaAs, HSE06 gave only about 12% of that inferred from measurements, and the meta-GGAs about 5%. For 11 isovalent dopants in tetrahedral hosts and In₂O₃, HSE06's change of gap, with the lattice free, always had the measured sign, and a median error of 0.02 eV, or 18% (15 to 34% in the meta-GGAs). It missed our check on the differences between one host's dopants. The array's shape matters. For 147 dopants in two shapes of cell, scaled to one concentration, r²SCAN's change of gap differed by a median of 0.012 eV (28% of it), and for one in ten by over 0.04 eV, or more than its own size. The edges are the host's own, at Γ and at X, and each is the mean of any states that the dopant splits, at one k-point of the cell. Its own states, a split-off one or another valley may lie further into the gap. To that is added the undoped host's change of gap, in r²SCAN, under the strain that would free the doped cell."], "members": [{"member": "1.56% of the As sites (3.4×10²⁰ cm⁻³)", "HSE06": -0.028, "r²SCAN": -0.014, "TASK": -0.035, "LAK": -0.012}, {"member": "3.12% of the As sites (6.8×10²⁰ cm⁻³)", "HSE06": -0.016, "r²SCAN": 0.0, "TASK": -0.035, "LAK": 0.005}, {"member": "6.25% of the As sites (1.4×10²¹ cm⁻³)", "HSE06": -0.017, "r²SCAN": 0.019, "TASK": -0.047, "LAK": 0.03}], "agreement": {"margin": 0.01, "all methods": {"on_each_member's_sign": {"agree": 1, "disagree": 1, "too_close_to_tell": 1}, "on_each_pair's_order": {"agree": 0, "disagree": 2, "too_close_to_tell": 1}}, "r²SCAN against HSE06": {"on_each_member's_sign": {"agree": 1, "disagree": 1, "too_close_to_tell": 1}, "on_each_pair's_order": {"agree": 2, "disagree": 0, "too_close_to_tell": 1}, "mean_difference": 0.022, "mean_absolute_difference_as_percent_of_the_mean_size": 108.2, "mean_absolute_difference_in_changes_between_members_as_percent_of_their_mean_size": null}, "TASK against HSE06": {"on_each_member's_sign": {"agree": 3, "disagree": 0}, "on_each_pair's_order": {"agree": 0, "disagree": 1, "too_close_to_tell": 2}, "mean_difference": -0.0187, "mean_absolute_difference_as_percent_of_the_mean_size": 91.8, "mean_absolute_difference_in_changes_between_members_as_percent_of_their_mean_size": null}, "LAK against HSE06": {"on_each_member's_sign": {"agree": 1, "disagree": 1, "too_close_to_tell": 1}, "on_each_pair's_order": {"agree": 2, "disagree": 0, "too_close_to_tell": 1}, "mean_difference": 0.028, "mean_absolute_difference_as_percent_of_the_mean_size": 137.7, "mean_absolute_difference_in_changes_between_members_as_percent_of_their_mean_size": null}}}, {"quantity": "the Fermi level's depth into the conduction band, in eV", "methods_and_checks": ["Plane-wave PAW calculations in VASP 6.6.1 (our patched build) of ordered supercells with the undoped lattice, on r²SCAN's structures (with rVV10 in a layered host), with no spin–orbit coupling. Our own script unfolds their bands onto the host's. The rise of the absorption edge, or of the Fermi level over the valence edge, missed our check: for 10 donors in oxides and GaN, HSE06's was always above the measured one, by a median of 0.24 eV, or 82%, and the meta-GGAs' by 0.23 to 0.29 eV. It had the right order in 39 of the 41 pairs of one lab's samples that differ by over 0.05 eV. Between two shapes of cell, for 120 donors and acceptors in r²SCAN, the dopant's effect on the Fermi level differed by a median of 0.006 eV (2% of its depth), and for one in ten by over 0.04 eV (9%). Its effect on the mass differed by under 4% of the mass for nine in ten."], "members": [{"member": "1.56% of the As sites (3.4×10²⁰ cm⁻³)", "HSE06": 0.224, "r²SCAN": 0.215, "TASK": 0.228, "LAK": 0.194}, {"member": "3.12% of the As sites (6.8×10²⁰ cm⁻³)", "HSE06": 0.334, "r²SCAN": 0.322, "TASK": 0.347, "LAK": 0.292}, {"member": "6.25% of the As sites (1.4×10²¹ cm⁻³)", "HSE06": 0.506, "r²SCAN": 0.483, "TASK": 0.533, "LAK": 0.439}], "agreement": {"margin": 0.03, "all methods": {"on_each_member's_sign": {"agree": 3, "disagree": 0}, "on_each_pair's_order": {"agree": 3, "disagree": 0}}, "r²SCAN against HSE06": {"on_each_member's_sign": {"agree": 3, "disagree": 0}, "on_each_pair's_order": {"agree": 3, "disagree": 0}, "mean_difference": -0.0147, "mean_absolute_difference_as_percent_of_the_mean_size": 4.1, "mean_absolute_difference_in_changes_between_members_as_percent_of_their_mean_size": 5.0}, "TASK against HSE06": {"on_each_member's_sign": {"agree": 3, "disagree": 0}, "on_each_pair's_order": {"agree": 3, "disagree": 0}, "mean_difference": 0.0147, "mean_absolute_difference_as_percent_of_the_mean_size": 4.1, "mean_absolute_difference_in_changes_between_members_as_percent_of_their_mean_size": 8.2}, "LAK against HSE06": {"on_each_member's_sign": {"agree": 3, "disagree": 0}, "on_each_pair's_order": {"agree": 3, "disagree": 0}, "mean_difference": -0.0463, "mean_absolute_difference_as_percent_of_the_mean_size": 13.1, "mean_absolute_difference_in_changes_between_members_as_percent_of_their_mean_size": 13.1}}}, {"quantity": "the electrons' optical mass, in free electron masses", "methods_and_checks": ["Plane-wave PAW calculations in VASP 6.6.1 (our patched build) of ordered supercells with the undoped lattice, on r²SCAN's structures (with rVV10 in a layered host), with no spin–orbit coupling. Our own script unfolds their bands onto the host's. The masses missed our check against measured plasma energies: for 10 pairs of host and dopant, HSE06's median error was 32%, and the meta-GGAs' 19 to 34%. In HSE06, Mo in In₂O₃ got no mass, and counts as a miss. P in Ge was within 1%, Sn in In₂O₃ about 10% too light, C in GaAs 45% too heavy, and Nb in SrTiO₃ 65% too light. Two labs' masses for Al in ZnO themselves differ by a factor of 1.8. Between two shapes of cell, for 120 donors and acceptors in r²SCAN, the dopant's effect on the Fermi level differed by a median of 0.006 eV (2% of its depth), and for one in ten by over 0.04 eV (9%). Its effect on the mass differed by under 4% of the mass for nine in ten."], "members": [{"member": "1.56% of the As sites (3.4×10²⁰ cm⁻³)", "HSE06": 0.363, "r²SCAN": 0.377, "TASK": 0.36, "LAK": 0.404}, {"member": "3.12% of the As sites (6.8×10²⁰ cm⁻³)", "HSE06": 0.398, "r²SCAN": 0.415, "TASK": 0.389, "LAK": 0.44}, {"member": "6.25% of the As sites (1.4×10²¹ cm⁻³)", "HSE06": 0.416, "r²SCAN": 0.437, "TASK": 0.408, "LAK": 0.46}], "agreement": {"margin": 0.03, "all methods": {"on_each_member's_sign": {"agree": 3, "disagree": 0}, "on_each_pair's_order": {"agree": 1, "disagree": 0, "too_close_to_tell": 2}}, "r²SCAN against HSE06": {"on_each_member's_sign": {"agree": 3, "disagree": 0}, "on_each_pair's_order": {"agree": 2, "disagree": 0, "too_close_to_tell": 1}, "mean_difference": 0.0173, "mean_absolute_difference_as_percent_of_the_mean_size": 4.4, "mean_absolute_difference_in_changes_between_members_as_percent_of_their_mean_size": 13.2}, "TASK against HSE06": {"on_each_member's_sign": {"agree": 3, "disagree": 0}, "on_each_pair's_order": {"agree": 1, "disagree": 0, "too_close_to_tell": 2}, "mean_difference": -0.00667, "mean_absolute_difference_as_percent_of_the_mean_size": 1.7, "mean_absolute_difference_in_changes_between_members_as_percent_of_their_mean_size": 11.3}, "LAK against HSE06": {"on_each_member's_sign": {"agree": 3, "disagree": 0}, "on_each_pair's_order": {"agree": 2, "disagree": 0, "too_close_to_tell": 1}, "mean_difference": 0.0423, "mean_absolute_difference_as_percent_of_the_mean_size": 10.8, "mean_absolute_difference_in_changes_between_members_as_percent_of_their_mean_size": 5.7}}}, {"quantity": "the electrons' optical mass over that of the undoped host's rigid bands with as many, less one, in %", "methods_and_checks": ["Plane-wave PAW calculations in VASP 6.6.1 (our patched build) of ordered supercells with the undoped lattice, on r²SCAN's structures (with rVV10 in a layered host), with no spin–orbit coupling. Our own script unfolds their bands onto the host's. Between two shapes of cell, for 120 donors and acceptors in r²SCAN, the dopant's effect on the Fermi level differed by a median of 0.006 eV (2% of its depth), and for one in ten by over 0.04 eV (9%). Its effect on the mass differed by under 4% of the mass for nine in ten."], "members": [{"member": "1.56% of the As sites (3.4×10²⁰ cm⁻³)", "HSE06": -1.0, "r²SCAN": 1.0, "TASK": 0.0, "LAK": 0.0}, {"member": "3.12% of the As sites (6.8×10²⁰ cm⁻³)", "HSE06": 0.0, "r²SCAN": 2.0, "TASK": 1.0, "LAK": 2.0}, {"member": "6.25% of the As sites (1.4×10²¹ cm⁻³)", "HSE06": -2.0, "r²SCAN": 0.0, "TASK": -3.0, "LAK": 0.0}], "agreement": {"margin": 8.0, "all methods": {"on_each_member's_sign": {"agree": 0, "disagree": 0, "too_close_to_tell": 3}, "on_each_pair's_order": {"agree": 0, "disagree": 0, "too_close_to_tell": 3}}, "r²SCAN against HSE06": {"on_each_member's_sign": {"agree": 0, "disagree": 0, "too_close_to_tell": 3}, "on_each_pair's_order": {"agree": 0, "disagree": 0, "too_close_to_tell": 3}, "mean_difference": 2.0, "mean_absolute_difference_as_percent_of_the_mean_size": null, "mean_absolute_difference_in_changes_between_members_as_percent_of_their_mean_size": null}, "TASK against HSE06": {"on_each_member's_sign": {"agree": 0, "disagree": 0, "too_close_to_tell": 3}, "on_each_pair's_order": {"agree": 0, "disagree": 0, "too_close_to_tell": 3}, "mean_difference": 0.333, "mean_absolute_difference_as_percent_of_the_mean_size": null, "mean_absolute_difference_in_changes_between_members_as_percent_of_their_mean_size": null}, "LAK against HSE06": {"on_each_member's_sign": {"agree": 0, "disagree": 0, "too_close_to_tell": 3}, "on_each_pair's_order": {"agree": 0, "disagree": 0, "too_close_to_tell": 3}, "mean_difference": 1.67, "mean_absolute_difference_as_percent_of_the_mean_size": null, "mean_absolute_difference_in_changes_between_members_as_percent_of_their_mean_size": null}}}, {"quantity": "the lattice's mean linear strain over the dopants' density, in Å³", "methods_and_checks": ["r²SCAN in VASP 6.6.1 (our patched build): the stress of an ordered supercell, relaxed at the undoped lattice, over the host's stiffness. Against measured lattices, for 17 dopants in Si, Ge, diamond, GaAs, GaSb and two oxides, the median error in the strain over the dopants' density was 0.25 Å³, or 9%, with every sign right, which passed our check. In those oxides, Nb's in SrTiO₃ was 1% too large, and Sn's in In₂O₃ 37% too small. It has no layered host."], "members": [{"member": "1.56% of the As sites (3.4×10²⁰ cm⁻³)", "r²SCAN": -2.75}, {"member": "3.12% of the As sites (6.8×10²⁰ cm⁻³)", "r²SCAN": -2.71}, {"member": "6.25% of the As sites (1.4×10²¹ cm⁻³)", "r²SCAN": -2.67}]}]}